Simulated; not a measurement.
{"formula": "RbLiPbI4", "space_group": "P2_1/m", "property": "relaxed structure and formation energy", "method": {"name": "r²SCAN+rVV10", "program": "dft"}, "notes": ["A learned potential took the relaxation's first steps, and DFT finished it. No distortion of lower symmetry was looked for, except any that an order of spins or orbitals brings, so the crystal may be unstable against one.", "The values with spin–orbit coupling rest on a further run, with no atom moved. All the others leave it out. In our tests on four compounds of Pb, formation energies lay 0.12 eV per atom below measured enthalpies on average without the coupling, and 0.03 below with it.", "The hull is built from a list of measured and predicted phases of these elements, in the same method. Most of those were relaxed by a learned potential and then loosely by DFT, which in a few left the potential's cell as it was.", "Without spin–orbit coupling, which lowers free atoms of Tl, Pb, Bi and Po, the cohesive energy is too high.", "A label such as I1 counts that element's sites, in the structure's order.", "The formation energy is relative to bcc Rb, bcc Li, fcc Pb and solid I₂.", "Our list of phases has no other structure of this formula, so none was compared.", "Without spin–orbit coupling, the gap in r²SCAN+rVV10 of a halide of Tl or Pb is typically about 10% too narrow.", "With spin–orbit coupling a gap in r²SCAN+rVV10 is usually too narrow, so it needn't be nearer the real one than the gap without."], "values": {"formation_energy_eV_per_atom": -1.168, "energy_above_hull_meV_per_atom": 45, "cohesive_energy_eV_per_atom": 2.79, "band_gap_eV": 3.05, "gap_is_direct": false, "least_direct_gap_eV": 3.11, "density_g_per_cm3": 4.88, "volume_Å3_per_atom": 39.22, "magnetic_order": "none", "formation_energy_with_spin_orbit_eV_per_atom": -1.121, "band_gap_with_spin_orbit_eV": 2.35, "least_direct_gap_with_spin_orbit_eV": 2.36, "dimensions_of_bonding": 3, "is_polar": false, "nearest_neighbours_Å": {"Li–I": 2.66, "Pb–I": 3.17, "Rb–I": 3.5}, "neighbours": {"Rb": "8 I at 3.50 to 4.24 Å and 1 Li at 4.07 Å [1 more I at 4.61 Å]", "Li": "4 I (1 at 2.66, 1 at 2.68 and 2 at 2.71 Å) [LiI₄ tetrahedron, angles 99 to 114°]", "Pb": "6 I at 3.17 to 3.37 Å [PbI₆ trigonal prism]", "I1": "1 Li at 2.66 Å, 1 Pb at 3.17 Å and 1 Rb at 3.50 Å", "I2": "1 Li at 2.68 Å, 1 Pb at 3.25 Å and 3 Rb (1 at 3.64 and 2 at 4.24 Å)", "I3": "1 Li at 2.71 Å, 2 Pb at 3.30 and 3.37 Å and 2 Rb at 3.71 and 3.82 Å"}, "shortest_distances_of_other_pairs_Å": {"Li–Pb": 3.85}, "lowest_mixture_of_other_formulas": [{"formula": "RbPbI3", "space_group": "Pnma", "share_of_atoms": 0.714, "formation_energy_eV_per_atom": -1.152, "structure_is_from": "the Materials Project"}, {"formula": "LiI", "space_group": "Fm-3m", "share_of_atoms": 0.286, "formation_energy_eV_per_atom": -1.365, "structure_is_from": "the Materials Project"}], "energy_above_that_mixture_meV_per_atom": 45}, "structure": {"cell": {"a": 7.458, "b": 7.98, "c": 9.762, "beta": 109.1}, "sites": [["Rb", "2e", 0.2265, 0.25, 0.0538], ["Li", "2e", 0.7747, 0.25, 0.6813], ["Pb", "2e", 0.2293, 0.25, 0.5566], ["I", "2e", 0.5486, 0.25, 0.4071], ["I", "2e", 0.5737, 0.25, 0.8639], ["I", "4f", 0.0233, 0.5082, 0.7236]], "relaxed_in": "r²SCAN+rVV10", "before_relaxation": {"source": "a calculated one from the Alexandria database", "space_group": "P2_1/m", "cell": {"a": 7.728, "b": 8.262, "c": 9.949, "beta": 108.21}, "sites": [["Rb", "2e", 0.2347, 0.25, 0.0531], ["Li", "2e", 0.766, 0.25, 0.6742], ["Pb", "2e", 0.2196, 0.25, 0.5514], ["I", "2e", 0.5333, 0.25, 0.4083], ["I", "2e", 0.5533, 0.25, 0.8466], ["I", "4f", 0.0105, 0.5037, 0.7185]]}}, "notes_on_the_results": {"notes": ["Through its 4 I, Li shares edges with 2 Pb, and corners with 2 Pb. Through its 6 I, Pb shares edges with 2 Li and 2 Pb, and corners with 2 Li. That count leaves out Rb.", "No moments survive from a start with parallel spins.", "The band gap is indirect, from Γ to a point near k = (0.39, 0.39, 0.06). The least direct gap lies at a point near k = (0, 0.29, 0.5). Here k is in the reciprocal axes of the conventional cell."], "on_the_method": {"known_error": "On compounds with a large volume per atom in our tests, it missed measured formation enthalpies by 0.06 eV per atom and volumes by 1.7% on average. Its competing phases and elements may have used any of our builds. Put on one zero, their energies agreed within 0.13 meV per atom in nine of ten, but about one magnetic run in fifty ended in another state."}}, "run_times": {"relaxation_and_ground_state": ["The learned potential PET-MAD, first guess at the structure, which DFT may not use (14 atoms): 15 s on 4 vCPUs (AMD EPYC).", "r²SCAN+rVV10 single point (14 atoms, 3×3×3 k-mesh, spin-polarised): 15 s on 16 vCPUs (Intel Xeon).", "r²SCAN+rVV10 single point (14 atoms, 18 k-points): 11 s on 4 vCPUs (Intel Xeon).", "r²SCAN+rVV10 relaxation, 2 runs (14 atoms): 10 s (72 k-points, 2 steps) and 24 s (3×3×3 k-mesh, 8 steps) on 16 vCPUs (Intel Xeon).", "r²SCAN+rVV10 single point with band energies, 3 runs (14 atoms, 3×3×3 k-mesh): from 11 s (bands at 15 k-points) to 31 s (bands at 37 k-points) on 16 vCPUs (Intel Xeon), summing to 54 s.", "r²SCAN+rVV10+SOC single point with band energies, 2 runs (14 atoms, 18 k-points): 26 s (bands at 16 k-points) and 26 s (with a search for the band edges over many further k-points) on 16 vCPUs (Intel Xeon).", "Together these used 43 vCPU-minutes."]}}